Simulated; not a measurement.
{"formula": "CsYCo2Br8", "space_group": "C2/m", "property": "effective masses", "method": {"name": "r²SCAN+U+rVV10 without spin–orbit coupling or phonons, as the bare bands' conductivity masses, averaged over each edge's carriers at 300 K", "program": "The DFT code and BoltzTraP2 26.3.1"}, "notes": ["A carrier's mass is the harmonic mean over directions.", "The distance to the next band is the least at one k-point, among the states within 0.1 eV of the edge.", "The moments are held in their order, which a real crystal may have lost at 300 K. Another order, even of nearly the same energy, can halve or double a heavy mass.", "Values are capped at 50 mₑ. A heavier mass is only rough, and the interpolation's noise can make it far too light.", "These masses can depend strongly on the U, and with the same U two codes differed by a quarter in one of our tests. Real carriers in such a crystal may hop as small polarons, which are left out.", "Coordinates of k are in the reciprocal axes of the conventional cell.", "The remaining notes are on the crystal's structure and ground state.", "In our tests on five chlorides and bromides, the gap in r²SCAN with a U was up to 1.5 eV too narrow.", "r²SCAN+U+rVV10 can choose the wrong magnetic order, or give one to a crystal that really has none."], "caution": "Some of these results are doubtful; see the notes after them.", "structure": {"cell": {"a": 10.993, "b": 7.597, "c": 10.036, "beta": 101.59}, "sites": [["Cs", "2a", 0, 0, 0], ["Y", "2c", 0, 0, 0.5], ["Co", "4i", 0.397, 0, 0.7105], ["Br", "4i", 0.2509, 0, 0.4929], ["Br", "4i", 0.3227, 0, 0.9143], ["Br", "8j", 0.041, 0.2535, 0.7072]], "relaxed_in": "r²SCAN+U+rVV10 (U = 2.3 eV on Co)", "starting_structure": "a calculated one from the Alexandria database"}, "values": {"electron_mass_mₑ": "over 50", "electron_masses_by_direction_mₑ": {"along b": "over 50", "at 20° from c": "over 50", "at 20° from the normal to the bc plane": "over 50"}, "electron_density_of_states_mass_mₑ": 19, "effective_density_of_conduction_states_at_300_K_per_cm3": 2.1e+21, "conduction_bottom_at": "zone-boundary point k = (1, 0, −0.5)", "distance_to_the_next_conduction_band_of_its_spin_eV": 0.21, "hole_mass_mₑ": 8.2, "hole_masses_by_direction_mₑ": {"at 10° from [101]": 3.6, "along b": 20, "at 16° from [10−1]": 26}, "hole_density_of_states_mass_mₑ": 10, "effective_density_of_valence_states_at_300_K_per_cm3": 8.5e+20, "valence_top_at": "near k = (0, 0.34, 0)", "distance_to_the_next_valence_band_of_its_spin_eV": 0.04}, "ground_state": {"method": "r²SCAN+U+rVV10", "program": "dft", "energy_above_hull_meV_per_atom": 78, "magnetic_order": "antiferromagnetic"}, "notes_on_the_results": {"notes": ["Electrons, whose edge lies at the zone-boundary point k = (1, 0, −0.5): 73 mₑ along b, 150 at 20° from c and 220 at 20° from the normal to the bc plane, with a harmonic mean of 120. Their density-of-states mass, with all bands and valleys, is 19.4 mₑ. At the edge's own wavevector, the next band of its spin lies 0.36 eV higher. Among the states within 0.1 eV of the edge, that vertical distance falls to about 0.21 eV.", "HSE06 puts the conduction bottom at zone-boundary point k = (0, 0, 0.5), so the electrons' masses may differ from these."], "on_the_method": {"known_error": "We have no test on magnets or on bands as narrow as its electrons' and holes', whose masses depend strongly on the functional and the U, and whose real carriers often hop as small polarons."}}, "run_times": {"this_property": ["r²SCAN+U+rVV10 single point with band energies, 6 runs (12 atoms, 96 k-points, spin-polarised): from 15 s (bands at 1 k-point) to 2.4 min (bands at 320 k-points) on 16 vCPUs (Intel Xeon), summing to 7.7 min.", "BoltzTraP2, band interpolation and Boltzmann transport (12 atoms, 14 bands, 320 irreducible k-points): 9 s on 4 vCPUs (Intel Xeon).", "Together these used 2.1 vCPU-hours."]}}